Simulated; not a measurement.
{"formula": "BaEuMgAs2", "space_group": "Cmc2_1", "property": "orbital make-up of the electronic states", "method": {"name": "r²SCAN+rVV10, with Löwdin's projections of the states", "program": "our DFT code", "known_error": "In our tests on 61 crystals, our DFT code and VASP agreed within 0.05 eV on a centre and 1 point on a share nine times in ten, but another choice of orbitals often changes a share by 10 to 60% of itself, and typically moves a centre by 0.1 eV, or by 0.3 for an early metal's d and 0.7 for a metal's p."}, "notes": ["Our DFT code projects the states on free atoms' orbitals, made orthogonal by Löwdin's method, and our own script averages over energy, so counts and shares are approximate.", "A shell's centre is the mean energy of the middle 80% of its filled states, over all its element's atoms, and its marks are the means around their 10% and 90% points. Its count includes its share of the bonds, so a formally empty shell has one too.", "Energies are from the Fermi level, and states are counted down to −12 eV, or −17 for Ba 5p, Eu 5d, As 4s and As 4p. A shell may have gaps between its marks, so its centre is a mean and needn't be a level. Weight in a distant band can pull a mark far out, and the centre too.", "Densities of states are of both spins, and are converged to about 5%, except beside narrow peaks and in dips. Those at the Fermi level are averaged over about 0.1 eV, so beside a steep edge they take in its tail.", "The rest of the states lies in shells that aren't named, such as most elements' outer s, or in no orbital, as between the atoms. Most metals' empty p shells aren't projected on, so their neighbours' counts and shares take in part of that weight.", "The empty d shell of Ba is projected on for the shares, and not for the counts.", "The d shells of Ba and Eu are wide enough to take in part of the neighbours' states, so their weight in the filled states and at the Fermi level can be too high.", "These states are calculated without spin–orbit coupling, which would split Ba 5p and Eu 4f.", "The remaining notes are on the crystal's structure and ground state.", "r²SCAN can make the volume of a compound of divalent Eu 5% too small."], "caution": "Some of these results are doubtful; see the notes after them.", "values": {"filled_shells": {"Ba 5p": {"electrons_per_atom": 6.0, "centre_eV": -14.36, "lower_mark_eV": -14.5, "upper_mark_eV": -13.9}, "Eu 5d": {"electrons_per_atom": 1.7, "centre_eV": null, "lower_mark_eV": null, "upper_mark_eV": -1.6}, "Eu 4f": {"electrons_per_atom": 6.9, "centre_eV": -0.23, "lower_mark_eV": -0.3, "upper_mark_eV": -0.2}, "As 4s": {"electrons_per_atom": 1.6, "centre_eV": -10.69, "lower_mark_eV": -11.1, "upper_mark_eV": -9.8}, "As 4p": {"electrons_per_atom": 4.5, "centre_eV": -2.62, "lower_mark_eV": -4.1, "upper_mark_eV": -1.8}}, "states_at_the_fermi_level_per_eV_per_atom": 0.11, "mean_states_per_eV_per_atom_in_ranges_from_the_fermi_level": {"−1.5 to 0 eV": 0.95, "−0.3 to 0 eV": 4.14, "0 to 0.3 eV": 0.052, "0 to 1.5 eV": 0.39}, "shares_at_the_fermi_level_percent": {"Eu 4f": 89, "As 4p": 4, "Ba 5d": 3, "Eu 5d": 3, "the rest": 1}, "states_at_the_fermi_level_per_eV_per_atom_of_its_element": {"Ba 5d": 0.018, "Eu 5d": 0.016, "Eu 4f": 0.5, "As 4s": 0.0, "As 4p": 0.012}}, "structure": {"cell": {"a": 4.501, "b": 17.629, "c": 7.308}, "sites": [["Ba", "4a", 0, 0.2005, 0], ["Eu", "4a", 0, 0.0288, 0.3019], ["Mg", "4a", 0, 0.407, 0.1425], ["As", "4a", 0, 0.1634, 0.5527], ["As", "4a", 0, 0.4446, 0.5096]], "relaxed_in": "r²SCAN+rVV10", "starting_structure": "a calculated one, made by putting other elements into a structure from the Materials Project or the Crystallography Open Database and relaxing it with the learned potential PET-OMat"}, "ground_state": {"method": "r²SCAN+rVV10", "program": "our DFT code", "energy_above_hull_meV_per_atom": 0, "magnetic_order": "ferromagnetic", "kind_of_order_is_decided_in_this_method": false}, "notes_on_the_results": {"notes": ["Part of Eu 5d lies far down, among the s bands, which pull its lower mark down to −10.7 eV, and can pull its centre too, which comes out at −3.88 eV, so neither is given as a value.", "Averaged over about 0.1 eV, the curve that gives the ranges' means has 0.285 at its own Fermi level, so the figures at the Fermi level depend much on how the states are smeared and sampled.", "Within 1.5 eV of the Fermi level the density of states, per eV and atom and averaged over about 0.1 eV, is highest (6.15) at −0.25 eV. It stays above half of that from −0.33 to −0.12 eV. Unaveraged, it is under 0.002, as in a gap or a very light band, from about −1.18 to −0.43 eV.", "The remaining notes are on the crystal's structure and ground state.", "The magnetic order is undecided, since the lowest states are too close to rank with confidence.", "r²SCAN puts europium's filled 4f states too high, which often closes a gap, and then makes its magnetic order unreliable. In that functional the crystal's electrons nearly fill whole bands, so the real one may well be a semiconductor.", "r²SCAN+rVV10 can choose the wrong magnetic order in a metal."]}, "run_times": {"this_property": ["Our DFT code, r²SCAN+rVV10 single point with density of states, 2 runs (10 atoms, 320 k-points, 2,025-point k-mesh for the density of states, spin-polarised): 4.5 min each on 16 vCPUs (AMD EPYC).", "Of these, the runs added for the analysis of the shells (methods run: r²SCAN+rVV10) used 72 vCPU-minutes.", "Of these, the runs added for the analysis of the Fermi level (methods run: r²SCAN+rVV10) used 73 vCPU-minutes.", "A calculation may also rest on runs that weren't added for it."]}}